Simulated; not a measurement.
{"formula": "Ru2MnSi", "space_group": "P4/mmm", "property": "relaxed structure and formation energy", "method": {"name": "r²SCAN", "program": "dft", "known_error": "On magnetic metals in our tests, it missed measured formation enthalpies by 0.08 eV per atom and volumes by 2% on average. Its competing phases and elements may have used any of our builds. Put on one zero, their energies agreed within 0.13 meV per atom in nine of ten, but about one magnetic run in fifty ended in another state."}, "notes": ["A learned potential took the relaxation's first steps, and DFT finished it. No distortion of lower symmetry was looked for, except any that an order of spins or orbitals brings, so the crystal may be unstable against one.", "The hull is built from a list of measured and predicted phases of these elements, in the same method. Most of those were relaxed by a learned potential and then loosely by DFT, which in a few left the potential's cell as it was.", "In our tests the cohesive energies of 22 transition metals missed by 0.4 eV per atom on average, and a compound carries its elements' errors in proportion.", "The states at the Fermi level are averaged over about 0.1 eV.", "The formation energy is relative to hcp Ru, antiferromagnetic δ-Mn (lower in r²SCAN than its usual form) and diamond Si.", "r²SCAN can give a metal moments that are too large, or that the real one lacks, and can choose the wrong order."], "values": {"formation_energy_eV_per_atom": -0.527, "energy_above_hull_meV_per_atom": 43, "cohesive_energy_eV_per_atom": 5.65, "band_gap_eV": 0.0, "states_at_fermi_level_per_eV_per_atom": 0.3, "unenhanced_sommerfeld_coefficient_mJ_per_K2_per_mol_of_atoms": 0.71, "density_g_per_cm3": 9.31, "volume_Å3_per_atom": 12.72, "magnetic_order": "ferromagnetic", "kind_of_order_is_decided_in_this_method": true, "net_moment_μB_per_formula_unit": 3.04, "dimensions_of_bonding": 3, "is_polar": false, "nearest_neighbours_Å": {"Ru–Mn": 2.55, "Ru–Si": 2.55}, "neighbours": {"Ru": "4 Mn at 2.55 Å, 4 Si at 2.55 Å and 6 Ru (4 at 2.93 and 2 at 2.96 Å)", "Mn": "8 Ru at 2.55 Å, 4 Si at 2.93 Å and 2 Mn at 2.96 Å", "Si": "8 Ru at 2.55 Å, 4 Mn at 2.93 Å and 2 Si at 2.96 Å"}, "lowest_mixture_of_other_formulas": [{"formula": "MnRu4Si3", "space_group": "Im-3m", "share_of_atoms": 0.667, "formation_energy_eV_per_atom": -0.624, "structure_is_from": "our own calculations"}, {"formula": "MnRu", "space_group": "Pm-3m", "share_of_atoms": 0.333, "formation_energy_eV_per_atom": -0.122, "structure_is_by_analogy": true}], "energy_above_that_mixture_meV_per_atom": -70}, "structure": {"cell": {"a": 4.147, "c": 2.957}, "sites": [["Ru", "2e", 0, 0.5, 0.5], ["Mn", "1a", 0, 0, 0], ["Si", "1c", 0.5, 0.5, 0]], "relaxed_in": "r²SCAN", "before_relaxation": {"source": "a calculated one from the Open Quantum Materials Database", "space_group": "P4/mmm", "cell": {"a": 4.163, "c": 2.972}, "sites": [["Ru", "2e", 0, 0.5, 0.5], ["Mn", "1a", 0, 0, 0], ["Si", "1c", 0.5, 0.5, 0]]}}, "notes_on_the_results": {"notes": ["The crystal lies 43 meV per atom above another structure of this formula, one from the Materials Project in space group Fm-3m. That structure has a formation energy of −0.570 eV per atom and 12.7 Å³ per atom, and is listed with 4 atoms in its primitive cell. On its own mesh of k-points, that structure's gap is zero in r²SCAN."]}, "run_times": {"relaxation_and_ground_state": ["The learned potential PET-OMat, first guess at the structure, which DFT may not use (4 atoms): 7 s on 4 vCPUs (Intel Xeon).", "r²SCAN single point, 12 runs (spin-polarised): from 4 s (4 atoms, 160 k-points) to 38 s (8 atoms, 864 k-points) on 4 vCPUs, summing to 3.7 min.", "r²SCAN single point, 4 runs (16 atoms, spin-polarised): from 9 s (256 k-points, light settings) to 49 s (1,024 k-points) on 16 vCPUs, summing to 98 s.", "r²SCAN relaxation (4 atoms, 784 k-points, spin-polarised, 5 steps): 11 s on 4 vCPUs (AMD EPYC).", "r²SCAN relaxation, 6 runs (spin-polarised, 4 steps): from 6 s (8 atoms, 8×8×8 k-mesh) to 69 s (16 atoms, 1,024 k-points) on 16 vCPUs, summing to 2.1 min.", "r²SCAN single point with band energies (4 atoms, 4,096 k-points, bands at 375 k-points, spin-polarised): 7 s on 16 vCPUs (AMD EPYC).", "Together these used 77 vCPU-minutes."]}}